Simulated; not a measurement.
{"formula": "Rh2FeIn", "space_group": "P4/mmm", "property": "relaxed structure and formation energy", "method": {"name": "r²SCAN", "program": "dft", "known_error": "On magnetic metals in our tests, it missed measured formation enthalpies by 0.08 eV per atom and volumes by 2% on average. Its competing phases and elements may have used any of our builds. Put on one zero, their energies agreed within 0.13 meV per atom in nine of ten, but about one magnetic run in fifty ended in another state."}, "notes": ["A learned potential took the relaxation's first steps, and DFT finished it. No distortion of lower symmetry was looked for, except any that an order of spins or orbitals brings, so the crystal may be unstable against one.", "The hull is built from a list of measured and predicted phases of these elements, in the same method. Most of those were relaxed by a learned potential and then loosely by DFT, which in a few left the potential's cell as it was.", "In our tests the cohesive energies of 22 transition metals missed by 0.4 eV per atom on average, and a compound carries its elements' errors in proportion.", "The states at the Fermi level are averaged over about 0.1 eV.", "r²SCAN puts the magnetic metals Cr, Fe and Co too low in energy beside many of their compounds, so one that has been made can seem unstable, most of all where that element is among its competing phases. In our tests, the formation energies of CoSb, Co₂P, Zr₂Co, HfCo₂, FeGe, FeSi and Cr₃Si lay about 0.1 to 0.2 eV per atom above measured ones, but those of Pt's alloys with Cr or Fe (CrPt₃, FePt, FePt₃ and Fe₃Pt) lay about as far below.", "r²SCAN can give a metal moments that are too large, or that the real one lacks, and can choose the wrong order."], "structure": {"cell": {"a": 4.349, "c": 3.15}, "sites": [["Rh", "2e", 0, 0.5, 0.5], ["Fe", "1a", 0, 0, 0], ["In", "1c", 0.5, 0.5, 0]], "relaxed_in": "r²SCAN", "before_relaxation": {"source": "a calculated one from the Alexandria database", "space_group": "P4/mmm", "cell": {"a": 4.364, "c": 3.224}, "sites": [["Rh", "2e", 0, 0.5, 0.5], ["Fe", "1a", 0, 0, 0], ["In", "1c", 0.5, 0.5, 0]]}}, "values": {"formation_energy_eV_per_atom": -0.325, "energy_above_hull_meV_per_atom": 50, "cohesive_energy_eV_per_atom": 4.81, "band_gap_eV": 0.0, "states_at_fermi_level_per_eV_per_atom": 0.35, "unenhanced_sommerfeld_coefficient_mJ_per_K2_per_mol_of_atoms": 0.83, "density_g_per_cm3": 10.49, "volume_Å3_per_atom": 14.9, "magnetic_order": "antiferromagnetic", "kind_of_order_is_decided_in_this_method": true, "net_moment_μB_per_formula_unit": 0.0, "dimensions_of_bonding": 3, "is_polar": false, "nearest_neighbours_Å": {"Rh–Fe": 2.69, "Rh–In": 2.69}, "neighbours": {"Rh": "4 Fe at 2.69 Å, 4 In at 2.69 Å and 6 Rh (4 at 3.08 and 2 at 3.15 Å)", "Fe": "8 Rh at 2.69 Å, 4 In at 3.08 Å and 2 Fe at 3.15 Å", "In": "8 Rh at 2.69 Å, 4 Fe at 3.08 Å and 2 In at 3.15 Å"}, "lowest_mixture_of_other_formulas": [{"formula": "FeRh", "space_group": "Pm-3m", "share_of_atoms": 0.5, "formation_energy_eV_per_atom": -0.235, "structure_is_from": "the Materials Project"}, {"formula": "RhIn", "space_group": "Pm-3m", "share_of_atoms": 0.5, "formation_energy_eV_per_atom": -0.515, "structure_is_from": "the Materials Project"}], "energy_above_that_mixture_meV_per_atom": 50}, "notes_on_the_results": {"notes": ["The formation energy is relative to fcc Rh, ferromagnetic bcc Fe and tetragonal In.", "Another structure of this formula, one from the Materials Project in space group Fm-3m, lies 31 meV per atom below the crystal. That structure has a formation energy of −0.357 eV per atom and 14.9 Å³ per atom, and is listed with 4 atoms in its primitive cell. On its own mesh of k-points, that structure's gap is zero in r²SCAN."]}, "run_times": {"relaxation_and_ground_state": ["The learned potential PET-OMat, first guess at the structure, which DFT may not use (4 atoms): 11 s on 4 vCPUs (AMD EPYC).", "r²SCAN single point, 13 runs: from 7 s (4 atoms, 144 k-points, spin-polarised) to 64 s (16 atoms, 128 k-points, spin-polarised, light settings) on 4 vCPUs (Intel Xeon), summing to 4.5 min.", "r²SCAN single point (16 atoms, 128 k-points, spin-polarised, light settings): 14 s on 16 vCPUs (Intel Xeon).", "r²SCAN relaxation (4 atoms, 576 k-points, spin-polarised, 4 steps): 17 s on 4 vCPUs (Intel Xeon).", "r²SCAN relaxation, 2 runs (spin-polarised): 9 s (8 atoms, 288 k-points, 4 steps) and 20 s (4 atoms, 3,388 k-points, 5 steps) on 16 vCPUs (Intel Xeon).", "r²SCAN single point with band energies (8 atoms, 720 k-points, bands at 186 k-points, spin-polarised): 22 s on 16 vCPUs (Intel Xeon).", "Together these used 37 vCPU-minutes."]}}